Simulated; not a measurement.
{"material": "amorphous Sb₂₃As₇Ge₇Te₆₃", "nominal_atomic_percent": {"As": 7.0, "Ge": 7.0, "Sb": 23.0, "Te": 63.0}, "how_its_cells_were_made": "A learned potential (a NEP) cooled 6 melts of about 100 atoms (starting temperature 1200 K) at 0.7 to 2.1 K/ps, under 0.3 GPa, and another, PET-MAD, annealed them. VASP, in r²SCAN+rVV10 without spin, then relaxed each glass's atoms and volume at 0 K. The melts were cooled under a load, which was chosen to bring six trial glasses near their measured densities. So fast a quench leaves more disorder than a real glass has, and the composition may really crystallise or unmix.", "cell": "Number 5 of 6. One cell's values scatter about the glass's.", "atoms_in_the_cell": {"As": 7, "Ge": 7, "Sb": 23, "Te": 63}, "structure": {"method": "A learned potential's quench, last relaxed in r²SCAN+rVV10 by our DFT code.", "cubic_cell_side_angstrom": 15.043, "positions_angstrom": {"As": [[10.9, 6.24, 14.68], [0.23, 14.09, 13.13], [11.11, 5.5, 1.98], [5.93, 5.36, 6.88], [8.85, 4.69, 2.47], [13.46, 11.88, 9.34], [7.12, 7.53, 6.46]], "Ge": [[9.57, 2.72, 13.76], [1.2, 2.16, 10.82], [11.73, 3.04, 1.42], [14.15, 14.29, 9.26], [4.46, 9.36, 2.07], [0.54, 1.5, 3.5], [1.76, 11.64, 3.78]], "Sb": [[5.77, 12.95, 3.0], [9.67, 3.04, 5.92], [12.52, 8.43, 9.95], [8.83, 14.31, 7.48], [6.21, 3.15, 12.56], [10.84, 14.45, 3.73], [4.77, 6.25, 11.95], [2.29, 13.16, 11.56], [14.19, 12.86, 1.03], [5.17, 12.76, 7.63], [5.64, 12.99, 13.89], [2.78, 4.28, 4.9], [5.92, 1.73, 6.45], [13.09, 10.1, 1.07], [12.51, 4.78, 8.38], [1.41, 5.49, 9.16], [4.81, 8.86, 8.69], [1.29, 8.12, 4.36], [12.26, 12.25, 11.73], [7.15, 5.91, 0.62], [9.03, 6.67, 8.16], [13.02, 0.61, 7.12], [8.85, 10.69, 9.69]], "Te": [[9.0, 2.26, 1.27], [13.55, 12.84, 3.79], [11.39, 13.31, 6.36], [11.31, 6.02, 10.71], [0.28, 4.71, 11.9], [9.97, 11.6, 3.3], [1.8, 7.51, 0.01], [2.77, 6.06, 2.32], [3.18, 11.8, 14.71], [14.44, 10.71, 13.26], [5.19, 8.39, 13.85], [14.39, 1.41, 1.09], [8.43, 4.96, 12.94], [4.21, 0.19, 12.54], [12.3, 9.16, 3.73], [2.88, 7.85, 10.59], [9.94, 13.3, 10.18], [10.75, 1.84, 8.4], [14.45, 7.9, 12.62], [4.07, 10.42, 4.6], [13.48, 6.8, 14.98], [1.74, 14.56, 9.15], [1.06, 3.94, 1.29], [6.58, 10.81, 1.33], [14.99, 3.68, 4.91], [6.49, 14.71, 0.86], [10.27, 11.77, 0.54], [8.35, 7.53, 4.16], [14.94, 10.12, 6.04], [10.91, 5.7, 6.04], [3.23, 2.4, 7.28], [7.93, 8.91, 13.28], [13.88, 6.8, 3.81], [14.19, 7.02, 7.88], [7.74, 11.66, 6.85], [1.79, 0.81, 14.27], [0.61, 10.76, 10.25], [11.91, 2.22, 4.26], [13.67, 0.47, 11.55], [2.72, 6.63, 6.56], [2.99, 2.03, 2.67], [15.02, 2.91, 8.52], [8.12, 1.03, 12.41], [0.64, 14.3, 4.98], [12.07, 3.07, 13.56], [2.03, 10.69, 7.72], [11.75, 14.11, 0.27], [9.4, 8.31, 0.59], [5.37, 3.63, 0.21], [0.9, 9.78, 1.73], [2.6, 4.91, 13.5], [5.78, 7.15, 3.04], [7.0, 7.79, 10.17], [10.73, 9.84, 11.97], [3.08, 13.36, 1.95], [6.08, 4.03, 4.63], [3.67, 3.48, 9.88], [8.21, 0.29, 4.77], [5.05, 11.34, 10.06], [6.07, 14.97, 9.05], [7.57, 3.84, 8.36], [3.97, 0.18, 4.88], [10.58, 9.25, 7.84]]}}, "density": {"method": "The volume that VASP's r²SCAN+rVV10 gave after the learned potential's quench.", "known_error": "It was about 4% under the measured density in 32 chalcogenide glasses and films.", "g_per_cm3": 5.79}, "thermal_conductivity": {"method": "Calculated by the harmonic theory of Allen and Feldman, in r²SCAN+rVV10 without spin, by our plane-wave PAW DFT code. That relaxed the cell's atoms again at its volume, to 0.003 eV/Å, and found its force constants by perturbation theory, at 300 eV and Γ. They were interpolated to 4×4×4 wavevectors. The long-ranged forces of the Born charges are left out in this cell, where the filled and empty levels at that k-point, which may be a defect's, lie within 0.5 eV, and the levels there are smeared by 0.05 eV. A mode's diffusivity sums its couplings to the others by the heat flux, and we gave that sum's delta function a Gaussian's standard deviation of 0.28 meV, which is four spacings of the lower half of the modes. The modes have Bose–Einstein statistics, and the structure is frozen at every temperature. Anharmonicity, the long free paths of sound waves, any electrons' heat and a film's interfaces are left out.", "known_error": "It usually reads low, and it failed its check on changes. For about 35 chalcogenide glasses and films at room temperature, it gave a median of about 0.75 of the measured value, and 0.6 to 1.15 for eight in ten. Most bulk selenides read about 0.7, as did Ge₂Sb₂Te₅, the best-measured film, while one laboratory's films and two Te-rich glasses mostly read high. It followed the changes among bulk Ge–Ga–Se glasses, but among like tellurides it did worse than assuming none. Other temperatures are unchecked, and many such glasses soften or crystallise below 600 K.", "cautions": ["Some of these results are doubtful; see the notes after them."], "at_300_k_w_per_m_k": 0.149, "along_x_y_and_z_at_300_k_w_per_m_k": [0.156, 0.158, 0.134], "by_temperature_w_per_m_k": {"100 K": 0.14, "150 K": 0.145, "200 K": 0.148, "250 K": 0.149, "300 K": 0.149, "400 K": 0.15, "500 K": 0.15, "600 K": 0.15}, "notes_on_the_results": {"cautions": ["In this cell, some interpolated modes away from Γ are imaginary, and are left out."]}}, "notes_on_the_results": {"remarks": ["2 of the 6 melts showed Bragg peaks at first, and ended amorphous only when cooled again, faster."]}, "run_times": ["r²SCAN+rVV10 relaxation, perturbation theory and Allen–Feldman sums in our DFT code (100 atoms): 3,678 s on 16 vCPUs (AMD EPYC)."]}